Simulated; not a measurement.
{"formula": "Cs2Nb3O5F7", "space_group": "C2/c", "property": "relaxed structure and formation energy", "method": {"name": "r²SCAN", "program": "dft", "known_error": "On oxides and halides in our tests, it missed measured formation enthalpies by 0.07 eV per atom and volumes by 1% on average. Its competing phases and elements may have used any of our builds. Put on one zero, their energies agreed within 0.13 meV per atom in nine of ten, but about one magnetic run in fifty ended in another state."}, "notes": ["A learned potential took the relaxation's first steps, and DFT finished it. No distortion of lower symmetry was looked for, except any that an order of spins or orbitals brings, so the crystal may be unstable against one.", "The hull is built from a list of measured and predicted phases of these elements, in the same method. Most of those were relaxed by a learned potential and then loosely by DFT, which in a few left the potential's cell as it was.", "In our tests the cohesive energies of 22 transition metals missed by 0.4 eV per atom on average, and a compound carries its elements' errors in proportion.", "A label such as Nb1 counts that element's sites, in the structure's order.", "The formation energy is relative to bcc Cs, bcc Nb, O₂ molecules and F₂ molecules.", "Our list of phases has no other structure of this formula, so none was compared.", "In a wide-gap oxide of Ti, V, Nb, Ta, Mo or W, the gap in r²SCAN is typically 0 to 15% below the measured edge of absorption, by our tests."], "values": {"formation_energy_eV_per_atom": -3.208, "energy_above_hull_meV_per_atom": 0, "cohesive_energy_eV_per_atom": 5.62, "band_gap_eV": 3.48, "gap_is_direct": false, "least_direct_gap_eV": 3.71, "density_g_per_cm3": 4.14, "volume_Å3_per_atom": 17.86, "magnetic_order": "none", "dimensions_of_bonding": 3, "is_polar": false, "nearest_neighbours_Å": {"Nb–O": 1.79, "Nb–F": 1.93, "Cs–F": 2.97}, "neighbours": {"Cs": "9 F at 2.97 to 3.64 Å and 7 O at 3.80 to 4.05 Å [1 more F at 3.92 Å]", "Nb1": "4 O (2 at 1.85 and 2 at 2.11 Å) and 2 F at 1.94 Å [NbO₄F₂ octahedron, uneven bonds, angles 81 to 96°]", "Nb2": "3 O (1 at 1.79, 1 at 1.93 and 1 at 2.00 Å) and 3 F (1 at 1.93, 1 at 1.94 and 1 at 2.22 Å) [NbO₃F₃ octahedron, uneven bonds, angles 80 to 99°]", "O1": "2 Nb at 1.93 Å (180° apart)", "O2": "2 Nb at 1.85 and 2.00 Å (155° apart)", "O3": "2 Nb at 1.79 and 2.11 Å (151° apart) and 2 Cs at 3.86 and 3.88 Å", "F1": "2 Nb at 2.22 Å (150° apart) and 2 Cs at 3.31 Å", "F2": "1 Nb at 1.94 Å and 2 Cs at 2.97 and 3.01 Å", "F3": "1 Nb at 1.93 Å and 3 Cs (1 at 3.09, 1 at 3.52 and 1 at 3.56 Å)", "F4": "1 Nb at 1.94 Å and 3 Cs (1 at 3.11, 1 at 3.23 and 1 at 3.64 Å)"}, "shortest_distances_of_other_pairs_Å": {"Nb–Nb": 3.75}, "lowest_mixture_of_other_formulas": [{"formula": "Cs5Nb3OF18", "space_group": "I4cm", "share_of_atoms": 0.508, "formation_energy_eV_per_atom": -3.376, "structure_is_by_analogy": true}, {"formula": "NbO2F", "space_group": "P3_121", "share_of_atoms": 0.292, "formation_energy_eV_per_atom": -3.098, "structure_is_from": "our own calculations"}, {"formula": "Cs2Nb4O11", "space_group": "Pnna", "share_of_atoms": 0.2, "formation_energy_eV_per_atom": -2.846, "structure_is_from": "the Materials Project"}], "energy_above_that_mixture_meV_per_atom": -20}, "structure": {"cell": {"a": 14.097, "b": 9.066, "c": 10.363, "beta": 113.48}, "sites": [["Cs", "8f", 0.2233, 0.0365, 0.3609], ["Nb", "4e", 0, 0.4531, 0.25], ["Nb", "8f", 0.0029, 0.2066, 0.9579], ["O", "4a", 0, 0, 0], ["O", "8f", 0.01, 0.4093, 0.8863], ["O", "8f", 0.0049, 0.2769, 0.3848], ["F", "4e", 0, 0.8573, 0.25], ["F", "8f", 0.1455, 0.2066, 0.6528], ["F", "8f", 0.1514, 0.196, 0.0212], ["F", "8f", 0.1485, 0.4236, 0.3179]], "relaxed_in": "r²SCAN", "before_relaxation": {"source": "a guess, made by putting other elements into another crystal's structure, and relaxing or resizing it with learned potentials", "space_group": "C2/c", "cell": {"a": 14.175, "b": 9.056, "c": 10.376, "beta": 111.96}, "sites": [["Cs", "8f", 0.2327, 0.0241, 0.3663], ["Nb", "4e", 0, 0.4516, 0.25], ["Nb", "8f", 0.0013, 0.2065, 0.9564], ["O", "4a", 0, 0, 0], ["O", "8f", 0.0018, 0.4112, 0.8823], ["O", "8f", 0.0025, 0.2761, 0.384], ["F", "4e", 0, 0.857, 0.25], ["F", "8f", 0.1452, 0.2046, 0.645], ["F", "8f", 0.1474, 0.2042, 0.0099], ["F", "8f", 0.1466, 0.4227, 0.3207]]}}, "notes_on_the_results": {"notes": ["Through its 4 O and 2 F, Nb1 shares corners with 4 Nb (Nb–O–Nb 151 to 155°). Through its 3 O and 3 F, Nb2 shares corners with 4 Nb (Nb–O/F–Nb 150 to 180°). That count leaves out Cs.", "The relaxed crystal is itself among the listed phases, one built by analogy with a form of Cs₂Nb₃O₅Cl₇.", "No moments survive from a start with parallel spins.", "The band gap is indirect, from the zone-boundary point k = (0.5, 0.5, 0) to the zone-boundary point k = (1, 0, 0). The least direct gap lies at a point near k = (1, 0.08, 0). Here k is in the reciprocal axes of the conventional cell."]}, "run_times": {"relaxation_and_ground_state": ["The learned potential PET-MAD, first guess at the structure, which DFT may not use (34 atoms): 18 s on 4 vCPUs (AMD EPYC).", "r²SCAN single point, 2 runs (34 atoms): 9 s (18 k-points, spin-polarised) and 20 s (75 k-points) on 16 vCPUs (Intel Xeon).", "r²SCAN relaxation (34 atoms, 18 k-points, 8 steps): 25 s on 16 vCPUs (Intel Xeon).", "r²SCAN single point with band energies, 3 runs (34 atoms, 18 k-points): from 12 s (bands at 30 k-points) to 27 s (bands at 52 k-points) on 16 vCPUs (Intel Xeon), summing to 64 s.", "Together these used 33 vCPU-minutes."]}}